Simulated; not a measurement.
{"material": "amorphous Nb₂O₅", "defect": "Si in place of Nb", "method": "These results are calculated by density functional theory, in the hybrid HSE06 unless a key names another functional. The film is modelled by 6 periodic cells, with no surface, which were chosen from 8 for a low energy and a wide gap. First the learned potential PET-MAD-S 1.6 quenched them from the melt at about 60 K/ps, with springs to keep hot anions from pairing. r²SCAN then aged each by keeping whichever of over 100 local disturbances lowered it, and r²SCAN+rVV10 relaxed it to zero stress. Plain r²SCAN then relaxed its atoms once more. Each site is a random Nb atom of a cell. The film only relaxes about the defect, and isn't melted or annealed with it, so an impurity that was there during growth may be bonded otherwise. Our plane-wave PAW DFT code relaxed each charge at fixed volume and spin, first in r²SCAN (500 eV) from distorted starts and from the neighbouring charges' structures, and then in HSE06 (450 eV) from the best of those, at Γ. Spin–orbit coupling and zero-point motion are left out. Charged cells have Kumagai and Oba's correction, and vertical levels that of Gake et al., both in our own code, with the film's dielectric constants from perturbation theory in r²SCAN, at Γ in one to three of its cells.", "known_error": "In our tests, mostly on vacancies, H and main-group guests in oxides and nitrides, a site's thermodynamic level in HSE06 moved by 0.05 eV in VASP at the same structures (root mean square), by 0.2 in a cell four times as large, and by 0.2 with 60% more starts, which moved a mean of six sites by 0.1. Most hardly moved, and a few by 1 eV or more. Those starts moved HSE06's vertical levels by 0.4 eV, and formation energies in both HSE06 and r²SCAN by 0.2, apart from two sites in Si₃N₄. Where we compared them, HSE06's gaps of such cells lay from about 1.5 eV under measured ones (SiO₂ and AlN) to about 1 over (Nb₂O₅), so whether a level near an edge is in a real film's gap isn't settled.", "check_against_measurements": "In HSE06, eleven vertical levels in amorphous oxides were 0.9 eV from measured absorption, photoemission and detrapping energies (root mean square), which misses our bar of 0.6, though an absorption also has the attraction that these leave out. The error in a change was 1.2 eV, against 2.1 for predicting none. HSE06's thermodynamic levels in two silicate glasses failed against redox potentials in melts: under 80% of pairs were in order, and changes were worse than predicting none. A melt compensates each charge and these cells don't, and the errors follow the defect's charge, by about 1 eV for each unit.", "warnings": ["Some of these results are doubtful; see the notes after them."], "definitions": "A level is the Fermi level at which two relaxed charges are equal in energy, whatever barrier lies between them. A vertical level keeps the atoms of its first charge, and has no attraction between electron and hole. Each method's edges are its own highest filled and lowest empty levels of the same cell with nothing added. They can be tail states, and they and the film's own traps can lie on the miscoordinated atoms that a fast quench leaves. U is the level at which a charge gains an electron less that at which it loses one. It is given only at sites where every carrier is on or beside the defect, and the spin on the Si changes in both steps with no bond between anions made or broken, so its mean needn't be the difference of the mean levels. A carrier counts as spread if under about half of it lies in a sphere of 15 atoms' volume. So small a cell can't hold a shallow, hydrogen-like state. A state with no unpaired electron is spin-restricted. Each method has its own state of each charge, which is the lowest that it found, except that one with a spread carrier has to be 0.7 eV lower to count, and one with a carrier trapped elsewhere 0.5 eV. Charges that weren't tried can be lower, as the film itself can trap further carriers. A bond is any contact within 0.45 Å of the covalent radii's sum that no third atom bridges at over 80°. Formation energies have the Fermi level at the method's own valence edge, and exchange atoms with Si and bcc Nb. They leave out what the glass itself gained, where undoing the defect shows a gain. If the Si held all the change, its formal valence would be the charge plus 5. An atom's spin or share is that in its Voronoi cell.", "charges_tried": ["0", "−1", "−2", "−3"], "site": "5 of 6", "place_angstrom": [2.2, 5.88, 8.24], "bonds_of_the_Nb_that_was_there_in_r2scan": "O at 1.82, O at 1.84, O at 1.98, O at 2.02, O at 2.07, O at 2.54 Å", "the_host_cells_atoms_by_number_of_bonds_in_r2scan": {"Nb": {"4": 1, "5": 11, "6": 17, "7": 1}, "O": {"1": 2, "2": 53, "3": 20}}, "structure_before_relaxing_made_from_the_r2scan_host": {"lattice_angstrom": [[11.765, 0.346, 0.463], [0.338, 11.772, 0.193], [0.458, 0.195, 11.737]], "positions_angstrom": {"Nb1": [0.79, 10.2, 6.24], "Nb2": [12.47, 1.19, 11.89], "Nb3": [1.49, 6.69, 4.78], "Nb4": [5.29, 5.58, -1.07], "Nb5": [4.36, 4.09, 1.73], "Nb6": [7.55, 4.98, 6.65], "Nb7": [2.2, 2.2, 2.09], "Nb8": [11.24, 4.15, 4.34], "Nb9": [8.35, 6.76, 0.3], "Nb10": [4.8, 3.25, 8.21], "Nb11": [9.08, 1.04, 11.5], "Nb12": [4.01, 11.77, 6.88], "Nb13": [5.08, 6.5, 4.51], "Nb14": [8.34, 4.84, 3.07], "Nb15": [8.82, 11.55, 6.56], "Nb16": [6.08, 11.18, 3.95], "Nb17": [5.52, 1.91, 11.16], "Nb18": [8.27, 1.8, 3.25], "Nb19": [3.33, 7.57, 1.54], "Nb20": [0.61, 7.03, 11.44], "Nb21": [7.99, 2.19, 8.16], "Nb22": [2.38, 4.13, 10.76], "Nb23": [0.87, 10.51, 2.73], "Nb24": [4.65, 8.54, 8.69], "Nb25": [7.08, 8.17, 2.81], "Nb26": [10.36, 7.91, 3.52], "Nb27": [7.58, 8.54, 6.24], "Nb28": [1.49, 10.06, 9.87], "Nb29": [3.66, 10.77, 0.98], "O30": [5.0, 7.68, 2.79], "O31": [10.03, 5.67, 3.71], "O32": [2.4, 11.08, 11.59], "O33": [6.15, 8.44, 7.46], "O34": [8.79, 1.87, 9.79], "O35": [7.27, 10.56, 5.39], "O36": [6.18, 8.22, 4.78], "O37": [1.01, 4.97, 4.19], "O38": [5.41, 7.64, 10.11], "O39": [1.24, 6.86, 9.46], "O40": [8.56, 4.01, 7.96], "O41": [12.62, 10.05, 8.58], "O42": [7.14, 1.39, 11.82], "O43": [10.91, 3.61, 5.91], "O44": [2.01, 7.26, 0.27], "O45": [4.13, 2.13, 1.07], "O46": [5.83, 4.9, 9.09], "O47": [11.71, 11.99, 1.97], "O48": [2.35, 9.48, 2.19], "O49": [8.15, 4.3, 5.12], "O50": [5.01, 11.99, 11.35], "O51": [-0.39, 7.15, 4.54], "O52": [7.17, 3.37, 2.74], "O53": [10.77, 10.81, 6.53], "O54": [2.12, 0.3, 1.94], "O55": [8.61, 5.14, 1.19], "O56": [8.76, 0.69, 4.69], "O57": [9.37, 1.28, 7.24], "O58": [3.56, 5.47, 10.35], "O59": [3.63, 4.52, 7.63], "O60": [12.64, 12.24, 10.32], "O61": [10.8, 1.99, 11.67], "O62": [3.57, 7.28, 7.94], "O63": [3.97, 2.9, 10.03], "O64": [6.37, 3.26, 7.07], "O65": [7.06, 0.58, 7.3], "O66": [2.55, 4.09, 1.18], "O67": [3.44, 6.8, 5.23], "O68": [3.22, 9.37, 9.68], "O69": [2.2, 11.53, 6.79], "O70": [5.84, 5.68, 6.0], "O71": [1.29, 6.07, 6.66], "O72": [4.59, 11.41, 5.15], "O73": [4.83, 11.02, 2.43], "O74": [0.92, 5.17, 11.52], "O75": [8.89, 7.62, 2.11], "O76": [12.29, 9.37, 11.46], "O77": [0.57, 2.5, 2.91], "O78": [7.6, 6.19, 10.76], "O79": [6.26, 2.19, 9.37], "O80": [4.62, 9.24, 12.29], "O81": [9.64, 3.17, 3.31], "O82": [1.54, 4.19, 9.13], "O83": [4.03, 1.69, 7.37], "O84": [4.74, 5.02, 3.33], "O85": [11.38, 7.35, 1.97], "O86": [6.39, 1.06, 3.55], "O87": [2.25, 7.05, 3.0], "O88": [1.86, 2.34, 11.74], "O89": [3.43, 2.86, 3.23], "O90": [4.37, 5.96, 0.87], "O91": [8.67, 0.84, 1.8], "O92": [1.03, 11.16, 4.41], "O93": [6.87, 7.86, 0.9], "O94": [7.15, 10.0, 2.79], "O95": [8.67, 8.35, 4.41], "O96": [5.46, 3.9, 0.05], "O97": [7.09, 6.17, 3.48], "O98": [10.44, 7.38, 11.3], "O99": [9.7, 11.16, 11.33], "O100": [4.34, -1.3, 7.75], "O101": [11.19, 9.64, 3.36], "O102": [1.41, 8.65, 5.49], "O103": [8.65, 9.69, 7.24], "O104": [8.22, 6.78, 6.69], "Si105": [2.2, 5.88, 8.24]}}, "gap_in_hse06_ev": 4.34, "gap_in_r2scan_ev": 3.25, "levels": [{"charges": "0/−1", "above_valence_edge_in_hse06_ev": 0.86, "below_conduction_edge_in_hse06_ev": 3.48, "above_valence_edge_in_r2scan_ev": 0.73, "notes_on_hse06": ["Here the spin changes on the atoms beside the Si, and hardly on the Si itself."]}, {"charges": "−1/−2", "above_valence_edge_in_hse06_ev": 4.03, "below_conduction_edge_in_hse06_ev": 0.31, "above_valence_edge_in_r2scan_ev": 3.31, "notes_on_hse06": ["Here a carrier lies mainly on the film's atoms beyond the defect's first neighbours at charge −2, in a trap that the film has anyway or that the defect made."]}, {"charges": "−2/−3", "above_valence_edge_in_hse06_ev": 4.14, "below_conduction_edge_in_hse06_ev": 0.19, "above_valence_edge_in_r2scan_ev": 3.26, "notes_on_hse06": ["Here a carrier lies mainly on the film's atoms beyond the defect's first neighbours at charge −2 and −3, in a trap that the film has anyway or that the defect made."]}], "vertical_levels": [{"from_charge": "0", "to_charge": "−1", "above_valence_edge_in_hse06_ev": 3.66, "below_conduction_edge_in_hse06_ev": 0.67}], "states_in_hse06": [{"charge": "0", "unpaired_electrons": 1, "carriers": "on or beside the defect", "lowest_of_the_charges_tried_at_fermi_levels": "below 0.86 eV", "formation_energy_in_r2scan_ev": 2.47, "bonds_of_the_added_Si": "O at 1.65, O at 1.74, O at 1.74, O at 1.74, O at 1.75 Å", "atoms_with_most_spin": [{"atom": "O39", "spin": 0.85, "from_the_added_atom_angstrom": 1.7, "bonds": "Si at 1.75, Nb at 2.43 Å"}, {"atom": "O82", "spin": 0.12, "from_the_added_atom_angstrom": 1.7, "bonds": "Si at 1.74, Nb at 1.87 Å"}], "other_minima": [{"uncorrected_energy_over_this_in_hse06_ev": -0.48, "unpaired_electrons": 1, "carriers": "some trapped elsewhere in the film"}, {"uncorrected_energy_over_this_in_hse06_ev": 0.36, "unpaired_electrons": 1}], "unpaired_electrons_tried_in_either_method": [1], "starts": {"HSE06": 4, "r²SCAN": 16}, "largest_force_ev_per_angstrom": 0.024, "relaxed_positions_of_atoms_that_moved_over_0.15_angstrom": {"Nb3": [1.55, 6.66, 4.95], "Nb24": [4.54, 8.42, 8.64], "O39": [1.44, 6.63, 9.28], "O41": [12.8, 10.16, 8.55], "O58": [3.67, 5.41, 10.52], "O62": [3.48, 7.08, 8.03], "O69": [2.16, 11.65, 6.6], "O71": [1.53, 5.98, 6.69], "O76": [12.32, 9.25, 11.27], "O82": [1.65, 4.44, 9.0], "O100": [4.08, -1.39, 7.65], "Si105": [2.37, 5.75, 8.09]}}, {"charge": "−1", "unpaired_electrons": 0, "lowest_of_the_charges_tried_at_fermi_levels": "above 0.86 eV and below 4.03 eV", "formation_energy_in_r2scan_ev": 3.19, "correction_included_in_hse06_ev": 0.15, "bonds_of_the_added_Si": "O at 1.60, O at 1.61, O at 1.64, O at 1.66 Å", "other_minima": [{"uncorrected_energy_over_this_in_hse06_ev": 0.73, "unpaired_electrons": 0}], "unpaired_electrons_tried_in_either_method": [0], "starts": {"HSE06": 2, "r²SCAN": 18}, "largest_force_ev_per_angstrom": 0.032, "relaxed_positions_of_atoms_that_moved_over_0.15_angstrom": {"Nb1": [0.77, 10.3, 6.13], "Nb2": [12.48, 1.52, 11.38], "Nb4": [5.18, 5.45, -1.15], "Nb6": [7.46, 5.0, 6.81], "Nb8": [11.32, 4.25, 4.44], "Nb10": [4.83, 3.11, 8.16], "Nb12": [3.9, 11.71, 6.74], "Nb14": [8.39, 4.87, 3.24], "Nb20": [0.58, 7.01, 11.65], "Nb22": [2.21, 4.05, 10.55], "Nb23": [0.66, 10.65, 2.51], "Nb24": [4.41, 8.36, 8.66], "Nb26": [10.28, 8.03, 3.61], "Nb27": [7.45, 8.53, 6.35], "O32": [2.41, 11.38, 11.22], "O33": [5.99, 8.48, 7.51], "O34": [8.79, 1.65, 9.72], "O37": [1.03, 5.15, 4.02], "O38": [5.3, 7.52, 10.02], "O39": [1.67, 5.0, 8.94], "O40": [8.48, 4.02, 8.1], "O41": [12.92, 10.21, 8.49], "O43": [11.08, 3.89, 6.06], "O47": [11.85, 12.2, 1.76], "O48": [2.09, 9.64, 1.86], "O49": [8.21, 4.47, 5.3], "O51": [-0.32, 7.31, 4.49], "O52": [7.23, 3.38, 3.02], "O53": [10.74, 10.82, 6.69], "O55": [8.54, 5.11, 1.34], "O57": [9.31, 1.39, 7.06], "O58": [3.69, 5.19, 10.54], "O59": [3.63, 4.37, 7.42], "O60": [12.2, 12.02, 10.26], "O61": [10.72, 2.07, 11.58], "O62": [3.37, 6.96, 8.06], "O63": [3.98, 2.83, 9.89], "O65": [7.13, 0.45, 7.43], "O66": [2.52, 4.21, 1.35], "O67": [3.52, 6.98, 5.19], "O69": [2.1, 11.75, 6.49], "O71": [1.58, 5.95, 6.47], "O76": [12.35, 9.11, 11.19], "O77": [0.64, 2.52, 3.15], "O81": [9.69, 3.21, 3.51], "O82": [1.31, 2.49, 9.71], "O83": [4.12, 1.54, 7.35], "O87": [2.37, 7.23, 2.99], "O88": [1.85, 2.53, 12.01], "O91": [8.71, 1.02, 1.82], "O92": [0.79, 11.12, 4.29], "O98": [10.43, 7.25, 11.41], "O99": [9.6, 11.14, 11.57], "O100": [3.9, -1.52, 7.51], "O101": [10.98, 9.72, 3.15], "O104": [8.08, 6.82, 6.9], "Si105": [2.54, 5.56, 7.71]}}, {"charge": "−2", "unpaired_electrons": 1, "carriers": "some trapped elsewhere in the film", "lowest_of_the_charges_tried_at_fermi_levels": "above 4.03 eV and below 4.14 eV", "formation_energy_in_r2scan_ev": 6.51, "correction_included_in_hse06_ev": 0.24, "bonds_of_the_added_Si": "O at 1.60, O at 1.61, O at 1.64, O at 1.66 Å", "atoms_with_most_spin": [{"atom": "Nb16", "spin": 0.48, "from_the_added_atom_angstrom": 7.7, "bonds": "O at 1.77, O at 1.95, O at 1.97, O at 2.02, O at 2.07 Å"}, {"atom": "Nb29", "spin": 0.1, "from_the_added_atom_angstrom": 7.6, "bonds": "O at 1.82, O at 1.89, O at 1.94, O at 2.04, O at 2.11, O at 2.31 Å"}, {"atom": "Nb25", "spin": 0.1, "from_the_added_atom_angstrom": 7.1, "bonds": "O at 1.81, O at 1.96, O at 2.00, O at 2.10, O at 2.10, O at 2.14, O at 2.33 Å"}], "other_minima": [{"uncorrected_energy_over_this_in_hse06_ev": 0.19, "unpaired_electrons": 1}], "unpaired_electrons_tried_in_either_method": [1], "starts": {"HSE06": 4, "r²SCAN": 21}, "largest_force_ev_per_angstrom": 0.023, "relaxed_positions_of_atoms_that_moved_over_0.15_angstrom": {"Nb1": [0.77, 10.31, 6.13], "Nb2": [12.47, 1.53, 11.37], "Nb4": [5.21, 5.46, -1.14], "Nb6": [7.47, 5.03, 6.83], "Nb8": [11.31, 4.25, 4.46], "Nb10": [4.84, 3.11, 8.15], "Nb12": [3.9, 11.7, 6.78], "Nb14": [8.38, 4.86, 3.26], "Nb20": [0.61, 7.01, 11.68], "Nb22": [2.21, 4.06, 10.54], "Nb23": [0.65, 10.65, 2.51], "Nb24": [4.4, 8.36, 8.68], "Nb26": [10.29, 8.0, 3.63], "Nb27": [7.44, 8.59, 6.37], "O32": [2.4, 11.39, 11.2], "O33": [5.97, 8.5, 7.52], "O34": [8.81, 1.66, 9.71], "O37": [1.02, 5.16, 4.03], "O38": [5.31, 7.52, 10.03], "O39": [1.67, 4.99, 8.92], "O40": [8.48, 4.04, 8.11], "O41": [12.9, 10.18, 8.51], "O43": [11.1, 3.9, 6.09], "O45": [4.01, 2.18, 0.97], "O47": [11.84, 12.18, 1.75], "O48": [2.08, 9.65, 1.86], "O49": [8.22, 4.5, 5.33], "O51": [-0.32, 7.3, 4.54], "O52": [7.23, 3.38, 3.04], "O53": [10.73, 10.83, 6.71], "O55": [8.57, 5.09, 1.37], "O56": [8.77, 0.54, 4.66], "O57": [9.27, 1.43, 7.01], "O58": [3.69, 5.18, 10.55], "O59": [3.64, 4.38, 7.41], "O60": [12.17, 12.02, 10.27], "O61": [10.71, 2.09, 11.59], "O62": [3.37, 6.95, 8.07], "O63": [3.97, 2.82, 9.88], "O65": [7.14, 0.43, 7.47], "O66": [2.51, 4.23, 1.36], "O67": [3.52, 6.99, 5.19], "O68": [3.19, 9.22, 9.8], "O69": [2.08, 11.74, 6.52], "O71": [1.59, 5.96, 6.47], "O76": [12.32, 9.12, 11.22], "O77": [0.63, 2.52, 3.16], "O81": [9.68, 3.2, 3.56], "O82": [1.3, 2.48, 9.7], "O83": [4.13, 1.56, 7.32], "O85": [11.45, 7.28, 2.11], "O87": [2.36, 7.25, 3.0], "O88": [1.84, 2.54, 12.01], "O91": [8.69, 1.03, 1.83], "O92": [0.78, 11.12, 4.29], "O95": [8.7, 8.35, 4.56], "O98": [10.43, 7.25, 11.43], "O99": [9.58, 11.15, 11.57], "O100": [3.89, -1.5, 7.62], "O101": [10.98, 9.7, 3.16], "O104": [8.05, 6.84, 6.91], "Si105": [2.55, 5.56, 7.7]}}, {"charge": "−3", "unpaired_electrons": 2, "carriers": "some trapped elsewhere in the film", "lowest_of_the_charges_tried_at_fermi_levels": "above 4.14 eV", "formation_energy_in_r2scan_ev": 9.76, "correction_included_in_hse06_ev": 0.48, "bonds_of_the_added_Si": "O at 1.60, O at 1.61, O at 1.64, O at 1.65 Å", "atoms_with_most_spin": [{"atom": "Nb4", "spin": 0.59, "from_the_added_atom_angstrom": 4.2, "bonds": "O at 1.84, O at 2.02, O at 2.04, O at 2.07, O at 2.08, O at 2.25 Å"}, {"atom": "Nb16", "spin": 0.52, "from_the_added_atom_angstrom": 7.7, "bonds": "O at 1.77, O at 1.96, O at 1.97, O at 2.02, O at 2.08 Å"}, {"atom": "Nb29", "spin": 0.1, "from_the_added_atom_angstrom": 7.6, "bonds": "O at 1.82, O at 1.89, O at 1.93, O at 2.05, O at 2.13, O at 2.33 Å"}], "other_minima": [{"uncorrected_energy_over_this_in_hse06_ev": 0.13, "unpaired_electrons": 0}, {"uncorrected_energy_over_this_in_hse06_ev": 0.15, "unpaired_electrons": 0}, {"uncorrected_energy_over_this_in_hse06_ev": 0.22, "unpaired_electrons": 2}, {"uncorrected_energy_over_this_in_hse06_ev": 0.27, "unpaired_electrons": 0, "carriers": "some spread over the cell"}], "unpaired_electrons_tried_in_either_method": [0, 2], "starts": {"HSE06": 5, "r²SCAN": 37}, "largest_force_ev_per_angstrom": 0.028, "relaxed_positions_of_atoms_that_moved_over_0.15_angstrom": {"Nb2": [12.46, 1.53, 11.35], "Nb4": [5.21, 5.46, -1.17], "Nb6": [7.44, 5.02, 6.86], "Nb8": [11.31, 4.25, 4.47], "Nb14": [8.38, 4.85, 3.27], "Nb20": [0.57, 7.01, 11.68], "Nb22": [2.2, 4.07, 10.55], "Nb23": [0.64, 10.65, 2.51], "Nb24": [4.39, 8.37, 8.68], "Nb26": [10.28, 8.0, 3.63], "Nb27": [7.43, 8.58, 6.36], "O32": [2.38, 11.39, 11.19], "O33": [5.94, 8.52, 7.46], "O34": [8.79, 1.63, 9.72], "O37": [1.02, 5.14, 4.03], "O39": [1.64, 4.99, 8.92], "O40": [8.48, 4.02, 8.12], "O41": [12.88, 10.17, 8.51], "O43": [11.1, 3.89, 6.1], "O45": [3.97, 2.15, 1.0], "O46": [5.84, 4.91, 8.89], "O47": [11.82, 12.18, 1.76], "O48": [2.06, 9.65, 1.86], "O49": [8.21, 4.52, 5.36], "O51": [-0.31, 7.3, 4.53], "O52": [7.22, 3.37, 3.07], "O53": [10.73, 10.82, 6.7], "O55": [8.59, 5.09, 1.4], "O56": [8.76, 0.54, 4.68], "O57": [9.27, 1.41, 7.03], "O58": [3.65, 5.16, 10.54], "O59": [3.61, 4.37, 7.41], "O60": [12.15, 12.01, 10.26], "O61": [10.7, 2.09, 11.59], "O62": [3.36, 6.94, 8.08], "O63": [3.97, 2.82, 9.88], "O65": [7.13, 0.42, 7.48], "O66": [2.49, 4.22, 1.35], "O67": [3.52, 6.98, 5.19], "O68": [3.16, 9.22, 9.8], "O69": [2.08, 11.73, 6.54], "O71": [1.58, 5.96, 6.47], "O76": [12.31, 9.13, 11.24], "O77": [0.61, 2.52, 3.16], "O81": [9.67, 3.19, 3.58], "O82": [1.29, 2.45, 9.68], "O83": [4.13, 1.59, 7.31], "O85": [11.44, 7.27, 2.12], "O87": [2.35, 7.23, 2.99], "O88": [1.82, 2.53, 12.01], "O91": [8.68, 1.04, 1.84], "O92": [0.77, 11.13, 4.3], "O95": [8.71, 8.34, 4.59], "O98": [10.45, 7.24, 11.42], "O99": [9.59, 11.14, 11.6], "O100": [3.91, -1.43, 7.69], "O101": [10.97, 9.71, 3.17], "O104": [8.02, 6.84, 6.94], "Si105": [2.53, 5.56, 7.71]}}], "notes_on_the_results": {"warnings": ["A later check found that this learned potential's quench tends to leave Nb₂O₅ too open. We haven't tested how that affects the defects."]}}